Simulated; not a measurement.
{"formula": "Ba2Pd5Ge4", "space_group": "Cmce", "property": "plasma frequency and Fermi velocity", "method": {"name": "r²SCAN", "program": "The DFT code and BoltzTraP2 26.3.1", "known_error": "In our tests on 28 metals, its plasma frequencies missed the measured ones by 13% in the median and were mostly too high, most of all in the magnets Fe and FeSn, at 1.7 and 2.6 times the measured."}, "notes": ["BoltzTraP2 interpolated the bands from 217 irreducible k-points. The sums over the Fermi surface are at 300 K, without spin–orbit coupling. The plasma frequency is Drude's, unscreened. All electrons are taken to have one mean free path λ, which isn't calculated. Correlations that make electrons heavier are left out."], "caution": "The crystal's structure or ground state is in some doubt; see the notes after the results.", "values": {"plasma_frequency_eV": 2.62, "rms_fermi_velocity_1e5_m_per_s": 3.91, "resistivity_times_mean_free_path_1e-16_ohm_m2": 30.1, "lowest_plasma_frequency_eV": 2.03, "highest_plasma_frequency_eV": 3.03, "resistivity_times_mean_free_path_along_best_axis_1e-16_ohm_m2": 21.9, "resistivity_times_mean_free_path_along_worst_axis_1e-16_ohm_m2": 49.0}, "structure": {"cell": {"a": 11.092, "b": 14.227, "c": 5.894}, "sites": [["Ba", "8f", 0, 0.1431, 0.4642], ["Pd", "4a", 0, 0, 0], ["Pd", "8e", 0.25, 0.0241, 0.25], ["Pd", "8e", 0.25, 0.2269, 0.25], ["Ge", "16g", 0.1695, 0.1238, 0.9403]], "relaxed_in": "r²SCAN", "starting_structure": "a measured one from the Crystallography Open Database"}, "ground_state": {"method": "r²SCAN", "program": "dft", "energy_above_hull_meV_per_atom": 0, "magnetic_order": "none"}, "notes_on_the_results": {"notes": ["The plasma frequency is 3.03 eV along c, 2.71 along a and 2.03 along b, with a root mean square of 2.62. On their own k-mesh, these sums have 0.36 states per eV and atom at the Fermi level.", "The resistivity times λ is 21.9 × 10⁻¹⁶ Ω m² along c, 29.9 along a and 49.0 along b, with a harmonic mean of 30.1.", "The remaining notes are on the crystal's structure and ground state.", "Learned potentials relaxed some other structures of this formula and put them higher, and DFT didn't calculate them, so one may still be lower."]}, "run_times": {"this_property": ["r²SCAN single point with band energies, 5 runs (22 atoms, 120 k-points): from 35 s (bands at 88 k-points) to 93 s (bands at 320 k-points) on 16 vCPUs (AMD EPYC), summing to 5.3 min.", "BoltzTraP2, band interpolation and Boltzmann transport, 3 runs (22 atoms): from 2 s (9 bands, 88 irreducible k-points) to 3 s (9 bands, 217 irreducible k-points) on 4 vCPUs (Intel Xeon), summing to 8 s.", "Together these used 85 vCPU-minutes."]}}